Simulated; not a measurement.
{"film": "amorphous GeO₂", "guest": "W", "charge": "+2", "method": "Plane-wave PAW DFT in our DFT code, at Γ, in fixed periodic cells with one added atom of the guest. Many starts were proposed by a learned potential, and r²SCAN found every structure here, with a cutoff of 330 eV, coarse grids and a held total spin. Energies are single points at those structures, with a free spin and the program's search for lower electronic states, in r²SCAN, r²SCAN+rVV10 and PBEsol at 570 eV, and in HSE06 and DD-PBE0 at 510 eV. (The cutoffs are smooth, and the program's warnings quote their upper ends, 10% higher.) Another method may prefer another site, spin or path than r²SCAN's. DD-PBE0 is PBE0 with 1/ε∞ of exact exchange, here 0.4. A full shell with a wide gap was tested for a magnetic state only in r²SCAN. There is no spin–orbit coupling, and no thermal or zero-point term. A cell's highest filled and lowest empty Kohn–Sham levels are given where they lie at the guest, shifted for its images, which can put them outside the gap.", "cells": "The film is modelled by 6 periodic cells, with no surface, which were chosen from 11 for a low energy and a wide gap. First the learned potential PET-MAD-S 1.6 quenched them from the melt at a median rate of about 60 K/ps, with springs to keep hot anions from pairing. r²SCAN, in an earlier build of our DFT code, then aged each by keeping whichever of over 100 local disturbances lowered it, and r²SCAN+rVV10 relaxed it to zero stress. This record uses 2 of them.", "check_against_measurements": "This film and charge haven't been checked. In the method's main check, which it missed, singly charged ions' barriers in SiO₂ and As₂Se₃ were about a quarter too low. Six looser comparisons were from 56% too low to 31% too high, and four disputed or doubtful measurements were missed by factors of 2 to 9.", "known_errors": "Cells' barriers scatter by a median 21% of their mean. A missed chain leaves a barrier too high, and a missed site too low. Searched twice as hard from another seed, 11 barriers under 2.8 eV moved by a mean of 7% (37% at worst). Higher ones are usually too high: 11 moved by a mean of 12% (39% at worst), mostly downwards. The RPA, at r²SCAN's structures, differed from 113 full shells' barriers by a mean of 4%, and VASP's r²SCAN from 14 barriers by 1%. In cells four times as large, 9 barriers at charge +1 moved by a mean of 1.4%, and 3 other saddles weren't found again. Real films have rarer and deeper traps, and other defects, than a few small cells do.", "film_alone": {"atoms_in_a_cell": {"Ge": 36, "O": 72}, "density_g_per_cm3": 3.45, "r²SCAN_permittivity_at_Γ_as_a_median_of_three_cells": {"static": 5.12, "optical": 2.5}, "gap_at_Γ_eV": {"r²SCAN": 4.08, "r²SCAN+rVV10": 4.04, "PBEsol": 3.39, "HSE06": 5.33, "DD-PBE0": 7.73}}, "definitions": "A cell's barrier is the highest top on the lowest chain of hops found that takes the guest from its lowest site to a site at least 10 Å away, and counts from the lowest site. The search, in r²SCAN, pulled the guest from the low sites in many directions, ran elastic bands between some of them, converged the saddles that mattered, and relaxed to both sides of each. The other methods were run only at the first site and r²SCAN's one or two highest tops, so they can miss their own highest. It's that atom's own barrier, with no field and no other defect. The charge is the whole cell's, and the barrier has no correction for its images. The film's strain energy is that of its atoms as they stand, with the guest taken away, over the untouched film. Its lasting change compares the last site with the first, each emptied and relaxed. Two of the film's atoms count as bonded up to 0.33 Å over their covalent radii's sum, unless both are Si, Ge, B or P and they share two or more N, O or C neighbours. A bond is listed as broken or made only if their distance also changes by over 0.5 Å, and a metal's contacts with metals, Si or Ge aren't listed.", "this_charge's_mean_energy_over_the_stablest_at_mid-gap_eV": {"r²SCAN": 0.0, "HSE06": 0.0}, "mean_barrier_eV": {"r²SCAN": 5.9, "r²SCAN+rVV10": 5.8, "PBEsol": 5.38, "HSE06": 6.3, "DD-PBE0": 6.85}, "methods_spread_percent_of_r²SCAN's": 25, "methods_agree_on_the_cells'_order": true, "rates": {"about": "log₁₀ of the rate a second of such a move, from each method's mean barrier, with an assumed prefactor of 10¹³ a second, no field, and the film and the charge unchanged. An error of 0.2 eV is 1.5 powers of ten at 400 °C.", "100 °C": {"r²SCAN": -66.7, "r²SCAN+rVV10": -65.3, "PBEsol": -59.7, "HSE06": -72.1, "DD-PBE0": -79.5, "r²SCAN's_slowest_and_fastest_cells": [-68.4, -65.0]}, "400 °C": {"r²SCAN": -31.2, "r²SCAN+rVV10": -30.4, "PBEsol": -27.3, "HSE06": -34.2, "DD-PBE0": -38.3, "r²SCAN's_slowest_and_fastest_cells": [-32.1, -30.3]}}, "by_cell": {"cell 1": {"search": "357 pulls (145 of them drawing together atoms of the film that had lost a bond) and 15 bands met 310 sites and 14 converged saddles, in 23,664 force calls, of which the last 7,981 gained little or nothing.", "barrier_eV": {"r²SCAN": 5.78, "r²SCAN+rVV10": 5.65, "PBEsol": 5.29, "HSE06": 6.19, "DD-PBE0": 6.71}, "r²SCAN": {"lowest_site": {"film's_bonds_changed": {"broken": {"Ge–O": 4}, "made": {"Ge–O": 1}}, "neighbours_Å": "O 1.72, O 1.82, O 1.89, O 1.92, O 2.00", "guest's_Bader_charge_e": 3.1, "cell's_moment_μB": 0, "highest_filled_level": {"over_the_film's_valence_edge_eV": -0.69, "share_on_the_guest": 0.01}, "lowest_empty_level": {"over_the_film's_valence_edge_eV": 2.27, "share_on_the_guest": 0.54}, "film's_strain_energy_eV": 14.42, "atoms_within_3.6_Å_of_the_guest_xyz": "O -1.40 0.10 -1.00; O 1.15 1.34 -0.46; O 0.87 -1.34 -1.00; O -0.77 0.92 1.50; O -0.08 -1.42 1.41; Ge -1.22 -0.81 3.10; Ge 0.53 -2.48 -2.33; Ge 1.52 2.56 -1.78; Ge -0.12 -3.22 1.39; O 1.74 1.84 2.44; Ge -0.88 2.52 2.31; O -1.30 -2.42 -2.26"}, "highest_top": {"distance_from_the_lowest_site_Å": 4.5, "film's_bonds_changed_since_then": {"broken": {"Ge–O": 9}, "made": {"Ge–O": 7}}, "neighbours_Å": "O 1.83, O 1.85, O 1.85, O 1.96, O 2.03", "guest's_Bader_charge_e": 3.01, "cell's_moment_μB": 0, "highest_filled_level": {"over_the_film's_valence_edge_eV": 0.06, "share_on_the_guest": 0.01}, "lowest_empty_level": {"over_the_film's_valence_edge_eV": 2.03, "share_on_the_guest": 0.57}, "film's_strain_energy_eV": 17.32, "atoms_within_3.6_Å_of_the_guest_xyz": "O -0.88 0.94 1.31; O 1.01 -0.59 -1.43; O 1.60 0.15 0.92; O -1.28 0.79 -1.25; O 0.76 1.80 -0.54; O -1.41 -1.82 -1.84; Ge 3.27 0.64 0.40; Ge -2.15 2.22 1.49; Ge -3.03 1.22 -1.21; Ge 1.80 -0.40 -3.01; O -0.86 -3.42 0.21"}, "hops": [{"top_eV": 5.78, "top_is": "the highest point of a pull or a band, as no saddle converged", "neighbours_at_the_top_Å": "O 1.83, O 1.85, O 1.85, O 1.96, O 2.03", "next_site_eV": 1.38, "neighbours_there_Å": "O 1.68, O 1.85, O 1.86, O 2.00, O 2.15, O 2.29", "guest_moves_Å": 5.2, "film's_largest_move_Å": 4.5, "lesser_sites_passed": 11}, {"top_eV": 5.44, "top_is": "the highest point of a pull or a band, as no saddle converged", "neighbours_at_the_top_Å": "O 1.78, O 1.82, O 1.85, O 1.86, O 2.12, O 2.47", "next_site_eV": 2.01, "neighbours_there_Å": "O 1.80, O 1.83, O 1.84, O 1.87, O 1.92", "guest_moves_Å": 2.3, "film's_largest_move_Å": 3.2, "lesser_sites_passed": 3}, {"top_eV": 5.16, "top_is": "the highest point of a pull or a band, as no saddle converged", "neighbours_at_the_top_Å": "O 1.67, O 1.82, O 1.86, O 1.96, O 2.33", "next_site_eV": 1.93, "neighbours_there_Å": "O 1.68, O 1.83, O 1.83, O 1.84", "guest_moves_Å": 1.4, "film's_largest_move_Å": 3.7, "lesser_sites_passed": 2}, {"top_eV": 5.16, "neighbours_at_the_top_Å": "O 1.77, O 1.78, O 1.81, O 1.81, O 2.78", "next_site_eV": 1.23, "neighbours_there_Å": "O 1.68, O 1.84, O 1.87, O 1.91, O 2.16", "guest_moves_Å": 0.5, "film's_largest_move_Å": 2.5, "lesser_sites_passed": 3}, {"top_eV": 5.39, "neighbours_at_the_top_Å": "O 1.68, O 1.80, O 1.89, O 2.09, O 2.34, O 2.73", "next_site_eV": 2.3, "neighbours_there_Å": "O 1.70, O 1.73, O 1.86, O 2.24, O 2.27, O 2.38", "guest_moves_Å": 3.6, "film's_largest_move_Å": 4.3, "lesser_sites_passed": 1}, {"top_eV": 4.96, "neighbours_at_the_top_Å": "O 1.71, O 1.71, O 1.89, O 2.10, O 2.26, O 2.57", "next_site_eV": 1.01, "neighbours_there_Å": "O 1.69, O 1.71, O 1.88, O 2.16, O 2.21, O 2.77", "guest_moves_Å": 1.1, "film's_largest_move_Å": 3.5, "lesser_sites_passed": 3}], "film's_bonds_changed_at_the_end": {"broken": {"Ge–O": 18}, "made": {"Ge–O": 19}}, "lasting_change_in_the_film_eV": 4.94}}, "cell 2": {"search": "535 pulls (217 of them drawing together atoms of the film that had lost a bond) and 17 bands met 415 sites and 15 converged saddles, in 32,703 force calls, of which the last 8,163 gained little or nothing.", "barrier_eV": {"r²SCAN": 6.03, "r²SCAN+rVV10": 5.95, "PBEsol": 5.46, "HSE06": 6.42, "DD-PBE0": 6.99}, "r²SCAN": {"lowest_site": {"film's_bonds_changed": {"broken": {"Ge–O": 5}, "made": {"Ge–O": 2}}, "neighbours_Å": "O 1.78, O 1.87, O 1.88, O 1.89, O 1.89, O 2.55", "guest's_Bader_charge_e": 3.16, "cell's_moment_μB": 0, "lowest_empty_level": {"over_the_film's_valence_edge_eV": 2.59, "share_on_the_guest": 0.44}, "film's_strain_energy_eV": 14.53, "atoms_within_3.6_Å_of_the_guest_xyz": "O 0.36 -1.73 -0.17; O 0.21 0.51 -1.78; O -0.29 0.15 1.85; O 1.79 0.53 0.27; O -1.85 -0.21 -0.34; O -0.98 2.36 -0.02; Ge 0.55 -0.85 3.08; Ge -2.58 -0.89 -1.77; Ge 3.01 -0.11 1.40; Ge -0.66 -3.37 -0.44; Ge 0.94 1.56 -2.99; O -1.65 -2.44 -1.93; O 0.16 -2.47 2.58"}, "highest_top": {"distance_from_the_lowest_site_Å": 4.0, "film's_bonds_changed_since_then": {"broken": {"Ge–O": 5}, "made": {"Ge–O": 4}}, "neighbours_Å": "O 1.78, O 1.79, O 1.84, O 1.86, O 2.21", "guest's_Bader_charge_e": 3.06, "cell's_moment_μB": 0, "lowest_empty_level": {"over_the_film's_valence_edge_eV": 1.65, "share_on_the_guest": 0.52}, "film's_strain_energy_eV": 17.66, "atoms_within_3.6_Å_of_the_guest_xyz": "O -0.26 1.70 -0.45; O 0.57 -1.15 -1.24; O 0.11 -0.70 1.70; O -1.84 -0.16 0.19; O 1.80 0.98 0.83; Ge 1.53 -0.93 -2.80; Ge -3.03 0.99 0.97; Ge 1.14 -2.20 2.24; O 2.38 0.49 -2.38; Ge 2.11 2.79 0.46"}, "hops": [{"top_eV": 2.49, "top_is": "the highest point of a pull or a band, as no saddle converged", "neighbours_at_the_top_Å": "O 1.75, O 1.82, O 1.84, O 1.97, O 2.16, O 2.42", "next_site_eV": 1.01, "neighbours_there_Å": "O 1.75, O 1.83, O 1.85, O 2.05, O 2.11, O 2.17", "guest_moves_Å": 0.5, "film's_largest_move_Å": 4.3, "lesser_sites_passed": 2}, {"top_eV": 6.03, "top_is": "the highest point of a pull or a band, as no saddle converged", "neighbours_at_the_top_Å": "O 1.78, O 1.79, O 1.84, O 1.86, O 2.21", "next_site_eV": 2.54, "neighbours_there_Å": "O 1.75, O 1.77, O 1.79, O 1.79", "guest_moves_Å": 3.5, "film's_largest_move_Å": 2.8, "lesser_sites_passed": 1}, {"top_eV": 5.85, "top_is": "the highest point of a pull or a band, as no saddle converged", "neighbours_at_the_top_Å": "O 1.74, O 1.75, O 1.80, O 2.31", "next_site_eV": 0.67, "neighbours_there_Å": "O 1.69, O 1.79, O 1.82, O 1.83", "guest_moves_Å": 1.5, "film's_largest_move_Å": 3.5, "lesser_sites_passed": 2}, {"top_eV": 5.87, "top_is": "the highest point of a pull or a band, as no saddle converged", "neighbours_at_the_top_Å": "O 1.71, O 1.76, O 1.91, O 2.23, O 2.44", "next_site_eV": 2.38, "neighbours_there_Å": "O 1.68, O 1.75, O 1.91, O 2.10, O 2.19", "guest_moves_Å": 4.5, "film's_largest_move_Å": 5.9, "lesser_sites_passed": 1}, {"top_eV": 4.92, "neighbours_at_the_top_Å": "O 1.68, O 1.74, O 1.84, O 2.02, O 2.61", "next_site_eV": 2.66, "neighbours_there_Å": "O 1.69, O 1.72, O 1.85, O 1.96", "guest_moves_Å": 1.7, "film's_largest_move_Å": 2.3}, {"top_eV": 5.7, "top_is": "the highest point of a pull or a band, as no saddle converged", "neighbours_at_the_top_Å": "O 1.68, O 1.68, O 2.05, O 2.09, O 2.72", "next_site_eV": 3.28, "neighbours_there_Å": "O 1.69, O 1.70, O 1.85, O 2.03", "guest_moves_Å": 2.6, "film's_largest_move_Å": 2.0}], "film's_bonds_changed_at_the_end": {"broken": {"Ge–O": 11}, "made": {"Ge–O": 10}}, "lasting_change_in_the_film_eV": 2.52}}}, "doubts": ["Some of these results are doubtful; see the notes after them."], "notes_on_the_results": {"doubts": ["The highest top in cell 1 is the highest point of a pull or a band, as no saddle converged, so it's rough.", "In cell 1 the guest leaves the film damaged, so a lower way probably exists, which may be a collective one.", "At the highest top in cell 2, in r²SCAN, r²SCAN+rVV10 and PBEsol, an electron lies in the film, away from the guest.", "The highest top in cell 2 is the highest point of a pull or a band, as no saddle converged, so it's rough.", "In cell 2 the guest leaves the film damaged, so a lower way probably exists, which may be a collective one."]}, "run_times": ["further relaxations at one charge, in r²SCAN at the searches' cutoff, in our DFT code, 2 runs (109 atoms): 139 to 163 s each on one H100.", "a stretch of the search for hops, in r²SCAN at the searches' cutoff, in our DFT code, 4 runs (109 atoms): 422 to 3,375 s each on one H100.", "searches for saddles and their ends with a learned potential, and not DFT, 4 runs (109 atoms): 909 to 1,005 s each on one shared H100.", "single points in r²SCAN, with the search for lower states, in our DFT code, 8 runs (108 to 109 atoms): 352 to 1,919 s each on 8 vCPUs (AMD EPYC 9755).", "single points in r²SCAN, then r²SCAN+rVV10, then PBEsol, with the search for lower states, in our DFT code, 5 runs (109 atoms): 210 to 366 s each on 8 vCPUs (AMD EPYC 9755).", "single points in HSE06, then DD-PBE0, with the search for lower states, in our DFT code, 5 runs (109 atoms): 31 to 39 s each on one H100.", "relaxations of the film with the guest taken out, in r²SCAN at the searches' cutoff, in our DFT code, 2 runs (108 atoms): 511 to 1,213 s each on 4 vCPUs (AMD EPYC 9755)."]}